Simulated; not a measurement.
{"formula": "RbHoS2", "space_group": "R-3m", "property": "refractive index and optical absorption", "method": {"name": "r²SCAN+rVV10 by independent particles, moved to HSE06's gap, without excitons, local fields, phonons or spin–orbit coupling", "program": "our DFT code"}, "notes": ["The 4f electrons of Ho are held in the core, so every transition from or to them is missing, and the real crystal can absorb light below these onsets.", "The onsets share the error of HSE06's gap. In our tests on six semiconductors with 4f electrons in the core, HSE06's gap was narrower than the measured one, mostly an edge of absorption, by 0.35 eV on average and by up to 0.6.", "Coordinates of k are in the reciprocal axes of the conventional cell.", "The remaining notes are on the crystal's structure and ground state.", "Ho is calculated as trivalent, with its 4f electrons held in the core, so their moment and levels are left out. Its PAW file is pslibrary's, regenerated with an added f projector that was set by agreement with VASP.", "The gap in r²SCAN+rVV10 is usually too narrow, but the 4f levels that are left out, above all Pr's and Tb's, can really lie inside a wide gap, and make the real one narrower still."], "structure": {"cell": {"a": 4.016, "c": 22.819}, "sites": [["Rb", "3a", 0, 0, 0], ["Ho", "3b", 0, 0, 0.5], ["S", "6c", 0, 0, 0.231]], "relaxed_in": "r²SCAN+rVV10", "starting_structure": "a measured one from the Crystallography Open Database"}, "values": {"refractive_index_at_long_wavelengths": 2.14, "electronic_permittivity": 4.6, "refractive_index_at_589_nm": 2.24, "refractive_index_at_589_nm_by_polarisation": {"across c": 2.27, "along c": 2.17}, "birefringence_at_long_wavelengths": 0.081, "birefringence_at_589_nm": 0.102, "abbe_number": 16, "onset_of_direct_absorption_at_1_per_μm_eV": 3.97, "onset_above_band_gap_eV": 0.77, "onset_of_direct_absorption_at_10_per_μm_eV": 4.02, "direct_absorption_at_589_nm_per_μm": 0, "efficiency_of_an_ideal_solar_cell_0.5_μm_thick_by_direct_absorption_percent": 0.0}, "ground_state": {"method": "r²SCAN+rVV10", "program": "our DFT code", "energy_above_hull_meV_per_atom": 0, "magnetic_order_without_4f_moments": "none"}, "notes_on_the_results": {"notes": ["Every transition is moved up by 0.66 eV, which makes the least direct gap 3.97 eV, as in HSE06. The band gap in HSE06 is 3.21 eV, and without phonons nothing is absorbed between the two.", "The transition across r²SCAN+rVV10's least direct gap, at the zone-boundary point k = (0, 0.5, 1), is allowed: its Kane energy 2|p|²/m is 3.60 eV, as a mean over polarisations (3.9 across c and 3.1 along c). That is summed over the 2 transitions within about 0.03 eV of the lowest.", "Up to 11 eV, the mean ε₂, smoothed, has peaks of 6.7 at 4.8 eV, 7.3 at 7.2 eV, 7.1 at 8.1 eV and 3.4 at 10.2 eV."], "on_the_method": {"known_error": "We have no test with 4f electrons held in the core, and in our tests on 54 other crystals with direct gaps over 1.2 eV, it missed the refractive index measured below the gap by 3% on average."}}, "run_times": {"this_property": ["Our DFT code, HSE06 single point with band energies (4 atoms, 100 k-points, bands at 1 k-point): 15 s on 16 vCPUs (AMD EPYC).", "Our DFT code, r²SCAN+rVV10 single point with independent-particle optics, 2 runs (4 atoms, 196 k-points): 9 s (1 k-point for the optics, 15 empty bands) and 34 s (25 empty bands) on 4 vCPUs (AMD EPYC).", "Together these used 6.9 vCPU-minutes."]}}